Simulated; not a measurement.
{"film": "amorphous In–Ga–Zn oxide (In:Ga:Zn = 1:1:4)", "defect": "an oxygen vacancy", "method": "Plane-wave PAW DFT in VASP 6.6.1, with the potentials In_d, Ga_d_GW, Zn, O and H, at 450 eV, in a periodic amorphous cell of about 72 metal atoms, made self-consistent at the one k-point (¼, ¼, ¼). Each run begins with a rough one in PBEsol, which in a charged cell gives a BRMIX warning, as it starts from neutral atoms. Every run is a single point at a structure that r²SCAN relaxed in our DFT code, in a cell that a learned potential had quenched. A defect's structure is a minimum from a search about one site. It needn't be the lowest there, nor its charge the stable one. The cell has one defect for about 100 O, and a uniform background cancels any charge. Its O are matched to the perfect film's by the least movement, which also names any vacant site, and a distance from the defect is from the nearest of that site and its H. r²SCAN and LAK are meta-GGAs, and HSE06 is a screened hybrid. A shift is a core electron's binding energy, as XPS sees it, less its element's mean in the perfect cell. An initial-state shift has no hole, and is that of the depth of r²SCAN's 1s level, for the metals too. A shift with the hole comes from the cost in total energy of taking an electron from one atom's O 1s, In 3d, Ga 2p or Zn 2p shell and out of the cell, while the valence electrons relax, without spin, and the atoms and the other core electrons are held. That cost less the 1s level's depth is set against its mean over eight O, or two atoms of that metal, drawn at random from the perfect cell, and the difference is added to the initial-state shift. A defect's cell is aligned with the perfect one on the levels of the half of the atoms that lie furthest from the defect. The atoms described are any hydroxyl's O, the nearest metal to any H on metal and, where electrons are trapped, the nearby metal or pair of metals whose spheres gain most s electrons in r²SCAN. Beside an H, those must also match the metals that hold the electrons in our DFT code. If that leaves no O or no metal, the most changed one is added, which is that within 4 Å whose 1s level the defect moves most, up or down. In, Ga and Zn count as bonded to O within 2.65, 2.35 and 2.5 Å, and to H within 2.45, 2.2 and 2.25, and H to O within 1.3.", "film's_making": "The film is modelled by 6 cubic, periodic and stoichiometric cells of 156 atoms, with no surface and no hydrogen of their own. A learned potential cooled each from a melt, at 10 K/ps from 1,900 to 700 K, at no pressure. 2 more of this film's cells were dropped for beginning to crystallise. r²SCAN relaxed the cells to zero pressure, though a cube keeps a shear stress of about 1 GPa, and aged them: it put a vacancy (neutral, and +2) or a proton at each O, or a hydride beside each metal atom, relaxed, undid that and relaxed again, and kept any form that was over 0.04 eV lower with no O–O or metal–metal bond. A wider search can still find lower ones. A sputtered or ALD film isn't made so, and its structure may differ.", "known_errors": "An initial-state shift can have the wrong sign beside a defect: in our first 450 or so defects, r²SCAN's hole added 0.4 to 1.0 eV at a hydroxyl, and took 0.3 to 1.0 eV from a metal with trapped electrons, 0.2 ± 0.1 from a hydride's metal and 0.1 ± 0.2 from an O beside a vacancy. Beside a charged defect that was alone, with no free carriers, the shifts would be roughly 0.2 eV higher for each positive charge and lower for each negative one, which can be 100% of them, and that isn't added. The few drawn atoms leave the zero of the shifts with a hole unsure by about 0.04 eV, or 8% of a shift of 0.5 eV. In five defects' cells, a cutoff of 600 eV or four k-points moved r²SCAN's shifts by at most 0.01 eV, or 2% of their mean size. Between gases, such shifts were within about 5% of those of PySCF with all electrons, though each metal had only two or three gases. No larger cell was tried, and no second code has repeated a film.", "lab_check": "Against hydroxyls' measured O 1s shifts in eight crystalline hydroxides and oxyhydroxides, r²SCAN's were 14% (0.16 eV) off on average, mostly too small, which passes our bar of 25%. LAK's and HSE06's were 12% off. In amorphous InGaZnO₄, ZnGa₂O₄ and ZnAl₂O₄, seven separations of O 1s from a metal's line, less the same in that metal's own oxide, were 92% (0.23 eV) off in r²SCAN, which misses that bar, though the sources themselves scatter by 0.1 to 0.3 eV. The shifts of metal–metal bonds in GaSe and InSe had the right sign and were 33% too small, but are too few for a test. No shift at a vacancy or a hydride was checked.", "series": "XPS shifts: oxygen vacancies in amorphous In–Ga–Zn oxide (In:Ga:Zn = 1:1:4)", "cell": {"name": "cell 3, site 113", "atoms_with_no_defect": "In12 Ga12 Zn48 O84", "side_Å": 12.46, "film's_density_g/cm³": 5.7}, "charge": "+2", "metals_about_the_vacant_site_in_the_perfect_film": "In2GaZn", "atoms_within_4_Å_of_the_defect_or_described_below,_by_their_numbers_in_this_cell,_xyz_in_Å": "the vacant site: 0.00 0.00 0.00; O 78: -0.26 0.23 1.37; In 7: 0.99 1.57 0.02; Zn 61: -0.57 -0.25 -1.93; O 133: 1.15 0.62 -1.89; Ga 13: -0.02 -1.53 1.82; O 117: -2.24 -0.58 -1.01; In 9: -2.40 0.91 0.51; O 149: -1.16 2.43 0.25; O 72: 2.81 0.47 0.36; O 124: -1.25 -2.57 0.99; Zn 64: 0.59 1.14 2.93; O 108: 1.73 -1.79 2.14; O 105: -1.72 1.63 -2.59; O 109: 1.17 2.77 1.83; Zn 41: 3.09 -1.53 0.76; Zn 62: -3.06 -1.82 0.71; O 128: -0.65 -1.69 -3.24; O 77: 0.78 3.47 -1.13; Zn 55: -1.21 3.24 -1.52; Zn 42: 3.65 0.41 -1.35; O 101: -3.53 -0.20 1.69", "atoms": [{"line": "O 1s of atom 133", "is": "the most changed O within 4 Å", "neighbours_(and_how_many_O_each_metal_has)": "Zn at 1.92 Å (4 O), Zn at 1.95 Å (4 O), In at 2.15 Å (6 O)", "from_the_defect_Å": 2.3, "in_the_perfect_film": "Zn at 1.84 Å (4 O), Zn at 1.97 Å (4 O), In at 2.05 Å (5 O)", "moved_from_there_Å": 0.95, "initial-state_shift_in_r²SCAN_eV": 0.19, "of_which_the_change_from_the_perfect_film_eV": 0.81, "shift_with_the_hole_eV": {"r²SCAN": -0.06, "LAK": -0.05, "HSE06": -0.04}}, {"line": "Zn 2p of atom 42", "is": "the most changed metal within 4 Å", "neighbours": "O at 1.91, 1.91 and 1.99 Å; nearest metal Zn at 2.91 Å", "from_the_defect_Å": 3.92, "in_the_perfect_film": "O at 1.94, 1.97, 1.99 and 2.02 Å; nearest metal Zn at 2.80 Å", "moved_from_there_Å": 0.19, "initial-state_shift_in_r²SCAN_eV": 0.77, "of_which_the_change_from_the_perfect_film_eV": 1.05, "shift_with_the_hole_eV": {"r²SCAN": 0.72, "LAK": 0.74, "HSE06": 0.79}}], "other_atoms_within_4_Å": {"columns": "the atom (and its neighbours), its distance from the defect in Å, its initial-state shift in r²SCAN, and the change in that from the perfect film, in eV", "rows": ["O 78 (In2GaZn, was InGa2Zn) 1.42 0.30 0.04", "In 7 (6 O, was 5 O) 1.85 0.27 0.28", "Zn 61 (4 O) 2.03 0.59 0.11", "Ga 13 (4 O) 2.38 0.04 -0.23", "O 117 (In2Zn2) 2.52 -0.01 0.20", "In 9 (5 O) 2.62 -0.07 -0.14", "O 149 (In2Zn2, was InZn3) 2.70 0.06 -0.27", "O 72 (InZn3) 2.87 0.26 0.48", "O 124 (GaZn3) 3.03 -0.03 -0.23", "Zn 64 (4 O) 3.20 0.23 -0.19", "O 108 (GaZn3) 3.28 -0.30 -0.34", "O 105 (In2Zn2) 3.51 0.36 -0.27", "O 109 (InZn4, was InZn3) 3.52 -0.06 -0.28", "Zn 41 (4 O) 3.54 -0.04 0.01", "Zn 62 (5 O) 3.63 -0.35 -0.34", "O 128 (Ga2Zn) 3.71 0.33 -0.20", "O 77 (InGaZn2) 3.73 0.34 -0.41", "Zn 55 (4 O) 3.77 0.25 -0.25", "O 101 (InZn2, was InZn3) 3.92 -0.44 -0.23"]}, "initial-state_shifts_in_r²SCAN_of_the_cell's_83_O": {"mean_change_from_the_perfect_film_of_the_12_within_4_Å_eV": -0.06, "greatest_eV": {"here": 0.81, "at_the_same_sites_in_the_perfect_film": 0.78}, "number_over_+0.8_eV": {"here": 1, "at_the_same_sites_in_the_perfect_film": 0}}, "rough_addition_to_the_shifts_beside_the_defect_if_it_were_alone,_with_no_background_or_free_carriers,_as_a_point_charge_in_the_film's_calculated_static_permittivity_eV": 0.44, "mean_seconds_for_one_hole_on_16_vCPUs,_with_the_last_two_starting_from_r²SCAN's_orbitals": {"the start in PBEsol": 304, "r²SCAN": 528, "LAK": 449, "HSE06": 2911}, "run_times": ["r²SCAN ground state, with core levels and field gradients, in VASP, 2 runs (155 to 156 atoms): 456 to 750 s each on 16 vCPUs (AMD EPYC).", "single points with a core hole in r²SCAN, then LAK, then HSE06, in VASP, 2 runs (155 atoms): 3,853 to 4,534 s each on 16 vCPUs (AMD EPYC).", "LAK ground state, with core levels and field gradients, in VASP (155 atoms): 643 s on 16 vCPUs (Intel Xeon).", "HSE06 ground state, with core levels and field gradients, in VASP (155 atoms): 2,995 s on 16 vCPUs (AMD EPYC)."]}